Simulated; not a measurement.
{"formula": "Hg3MoSe2F6", "space_group": "P-1", "property": "band gap", "method": {"name": "HSE06, without phonons or spin–orbit coupling", "program": "dft", "known_error": "In our one test on a magnet of a 4d or 5d metal HSE06's gap was about 2 eV wider than the measured one, and in 44 magnetic insulators of 3d metals it missed by 0.7 eV on average."}, "notes": ["Spin–orbit coupling, which is left out, may change this gap.", "An atomic sphere holds only a third to three quarters of a 4d or 5d ion's spin.", "The remaining notes are on the crystal's structure and ground state.", "The gap in r²SCAN+U may be too narrow, but a U on Mo or W can also open a gap in a crystal that is really a metal.", "r²SCAN+U can choose the wrong magnetic order, or give one to a crystal that really has none.", "With a U, an order of the d orbitals can distort a crystal far more than it really does."], "caution": "The crystal's structure or ground state is in some doubt; see the notes after the results.", "structure": {"cell": {"a": 4.856, "b": 7.139, "c": 7.594, "alpha": 117.8, "beta": 101.74, "gamma": 90.01}, "sites": [["Hg", "1a", 0, 0, 0], ["Hg", "1c", 0, 0.5, 0], ["Hg", "1f", 0.5, 0, 0.5], ["Mo", "1g", 0, 0.5, 0.5], ["Se", "2i", 0.3639, 0.8084, 0.1159], ["F", "2i", 0.2112, 0.3621, 0.6581], ["F", "2i", 0.2255, 0.777, 0.6578], ["F", "2i", 0.2341, 0.3994, 0.3008]], "relaxed_in": "r²SCAN+U (U = 2.7 eV on Mo)", "starting_structure": "a calculated one from the Alexandria database"}, "values": {"band_gap_eV": 1.71, "gap_type": "direct", "valence_top_at": "Γ", "conduction_bottom_at": "Γ", "least_direct_gap_eV": 1.71, "band_gap_with_spin_orbit_eV": null, "sizes_of_the_largest_moments_within_atomic_spheres_μB": {"Mo": 1.09}}, "ground_state": {"method": "r²SCAN+U", "program": "dft", "energy_above_hull_meV_per_atom": 0, "band_gap_eV": 1.42, "band_gap_with_spin_orbit_eV": 1.42, "magnetic_order": "ferromagnetic", "kind_of_order_is_decided_in_this_method": false}, "notes_on_the_results": {"notes": ["Both edges belong to the majority spin.", "HSE06 with spin–orbit coupling isn't set up here for magnets. The change that the coupling makes in r²SCAN+U would leave a gap of 1.71 eV, but what it does to this partly filled shell there needn't hold in HSE06.", "The remaining notes are on the crystal's structure and ground state.", "The crystal's relaxation began in space group C2/m with 12 atoms in the primitive cell, and didn't keep that symmetry.", "The magnetic order is undecided, since the lowest states are too close to rank with confidence.", "The gap depends on the order: in r²SCAN+U and on the same k-points, another state, with opposed spins and no net moment, has a gap that is 0.09 eV wider."]}, "run_times": {"this_property": ["HSE06 single point with band energies, 2 runs (12 atoms, 45 k-points, bands at 8 k-points, spin-polarised): 80 to 88 s each on 16 vCPUs (Intel Xeon).", "PBEsol+U single point, 2 runs (12 atoms, 12 k-points, spin-polarised): 10 to 11 s each on 4 vCPUs (Intel Xeon).", "PBEsol+U search for the lowest filling of the orbitals (12 atoms, 12 k-points, spin-polarised, light settings): 90 s on 4 vCPUs (Intel Xeon).", "Together these used 52 vCPU-minutes."]}}